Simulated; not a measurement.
{"formula": "CaAg2O4", "space_group": "I4_1/a", "property": "point defect", "of": {"defect": "Y on Ca's site"}, "method": {"name": "r²SCAN supercell at one k-point, searched from several starting structures in PBEsol, corrected for its size, and set against HSE06's band edges", "program": "VASP 6.6.1, with our DFT code for the band edges and the permittivity, and pydefect 0.10.1 for the correction"}, "notes": ["Charges from +1 to −1 were calculated, in a supercell of 70 atoms whose images lie 10.1 Å apart. There, at one mean-value k-point, away from Γ, VASP relaxed ten defect structures with PBEsol, and then, with r²SCAN, the best at each charge that the defect held. A relaxation stops, often at its first step in the second functional, once it is predicted to gain under 4 meV more in the first or 8 meV in the second, and that gain is counted. One that runs out of steps may have up to 50 meV left. The size correction (after Kumagai and Oba) uses a static permittivity of 10.5 to 13.5 by axis.", "Only the nearest neighbours are listed, so longer bonds may be left out. Where Y has a partly filled d shell, its levels are less sure, since r²SCAN misplaces such a shell. HSE06 often makes so wide a gap too narrow, by a few tenths of an eV or, in the widest, by over 2 eV, so levels may lie further from one edge or both than is given, and one just inside the true gap may be missed. The edges' error also passes into the formation energies of charged states, and of those with a shallow or localised carrier.", "The remaining notes are on the crystal's structure and ground state.", "In our tests on oxides and fluorides of Cu or Ag that is beyond divalent, the gap in r²SCAN was typically 45 to 65% narrower than HSE06's, which may itself be too wide."], "caution": "Some of these results are doubtful; see the notes after them.", "structure": {"origin_choice": 2, "cell": {"a": 5.939, "c": 10.056}, "sites": [["Ag", "8c", 0, 0, 0], ["Ca", "4b", 0, 0.25, 0.625], ["O", "16f", 0.1488, 0.0456, 0.8233]], "relaxed_in": "r²SCAN", "starting_structure": "a calculated one from the Materials Project"}, "values": {"host_band_gap_eV": 2.48, "stable_charges": [1, 0], "further_charges_may_be_stable": true, "transition_levels": [{"charges": "+1/0", "above_valence_band_eV": null, "below_conduction_band_eV": null}], "formation_energy_with_fermi_level_at_valence_band_top_eV": {"+1": -1.93, "0": null}, "formation_energy_with_fermi_level_in_mid_gap_eV": -0.69, "growth_for_these_energies": {"chemical_potentials_from_elements_at_0_K_eV": {"Y": -9.08, "Ca": -6.1}, "in_equilibrium_with": ["solid CaAgO₂ (structure by analogy)", "solid Ag₃O from the Materials Project", "solid YAgO₂ from the Materials Project"]}, "unpaired_electrons": {"+1": 0, "0": 1}}, "ground_state": {"method": "r²SCAN", "program": "our DFT code", "energy_above_hull_meV_per_atom": 0, "magnetic_order": "none"}, "notes_on_the_results": {"notes": ["Aligned by the mean electrostatic potential, HSE06's valence-band top lies 0.92 eV below r²SCAN's, and its conduction-band bottom 0.26 eV above r²SCAN's, whose gap is 1.30 eV with the supercell's settings. Unless it is said below, a deep level stays put while those edges move, so its depth changes by that edge's shift.", "It isn't known whether the defect can turn negative.", "At a charge of +1, it has 8 O at 2.38 to 2.44 Å, where Ca had 8 O at 2.47 to 2.50 Å. At a charge of 0 the defect has the localised electron. 29% of its orbital is on one Ag, with 38% in all on four O nearby. The Ag's 4 bonds to O, of 2.01 Å, lengthen by 0.08 Å.", "By these energies the crystal can't form from O₂ at 1000 K and 1 bar (−1.10 eV for O), so the growth that needs the least of that gas is taken, whether or not it is the best.", "The following capture's numbers are only for information, and aren't settled, since the energy of one of its two charges isn't. At a charge of 0 the defect can capture a hole from the valence-band top, which frees 2.22 eV. The atoms then move, by 1.2 amu^½ Å in mass-weighted distance, and give 0.29 eV to phonons, so the emission peaks at 1.93 eV. Of that relaxation, 0.08 eV is the correction for the cell's size, mostly for the ions' polarisation beyond it. The motion and its forces are only those within the cell. By the forces that set off that motion, the phonons' mean energy is 51 meV, and so the Huang–Rhys factor is 5.6. That makes the band 0.29 eV wide at half its height in the cold, and 0.33 eV at 300 K. The two states' parabolas cross 3.3 eV up, which is the classical barrier to capture without light. Any error in HSE06's gap passes into these energies.", "At a charge of −1 the extra electrons spread widely from each of the search's usual starting structures that settled in PBEsol, whose conduction band lies too low. So four distorted starting structures were relaxed again at a k-point where that band lies 0.23 eV higher. None gave a settled structure with those electrons localised in the gap. A DX centre isn't ruled out.", "At a charge of 0 the electron is loosely trapped. In our tests such ones came out up to 1.1 eV deeper than in HSE06, so that charge's energy and levels aren't settled.", "These numbers aren't settled, and are only for information. With the Fermi level at the valence-band top, the formation energy came out at 0.29 eV at a charge of 0. A localised carrier's energy is from an orbital of the distorted cell without it, and moves with its band edge from r²SCAN to HSE06. Counted from the valence-band top, the runs put the level (+1/0) at 2.22 eV.", "With the Fermi level less than 1.93 eV above the valence-band top its energy is below zero, so it would form until it had pushed the Fermi level back.", "The remaining notes are on the crystal's structure and ground state.", "Learned potentials relaxed some other structures of this formula and put them higher, and DFT didn't calculate them, so one may still be lower."], "on_the_method": {"known_error": "Twenty donors' levels were 0.15 eV from measured ones on average, but the seven deeper than 0.1 eV were 0.4 off and the worst 1.4; formation energies were 0.5 eV off for Schottky and Frenkel pairs, nearly all in halides, and a like calculation of neutral oxygen vacancies was 0.8 eV off."}}, "run_times": {"this_property": ["Our DFT code, r²SCAN single point (14 atoms, 4×4×4 k-mesh): 6 s on 4 vCPUs (Intel Xeon Platinum 8488C).", "Our DFT code, HSE06 single point with band energies (14 atoms, 5×5×5 k-mesh, bands at 2 k-points): 89 s on 16 vCPUs (Intel Xeon).", "Our DFT code, r²SCAN single point with band energies (14 atoms, 5×5×5 k-mesh, bands at 4 k-points): 15 s on 4 vCPUs (Intel Xeon).", "Our DFT code, r²SCAN DFPT Γ-point phonons, permittivity and Born charges with their ground state (14 atoms, 128 k-points, further k-points of its own for the field's response): 41 s on 16 vCPUs (AMD EPYC).", "pydefect, finite-size charge corrections, 16 runs: 2 to 3 s each on 4 vCPUs (AMD EPYC), summing to 41 s.", "Its runs, timed or not, include those on the perfect crystal, and any on an element, but not those behind its hull of competing phases."]}}